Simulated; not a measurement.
{"formula": "NaBrO4·H2O", "space_group": "C2/c", "property": "orbital make-up of the electronic states", "method": {"name": "r²SCAN, with Löwdin's projections of the states", "program": "our DFT code", "known_error": "In our tests on 61 crystals, our DFT code and VASP agreed within 0.05 eV on a centre and 1 point on a share nine times in ten, but another choice of orbitals often changes a share by 10 to 60% of itself, and typically moves a centre by 0.1 eV, or by 0.3 for an early metal's d and 0.7 for a metal's p."}, "notes": ["Our DFT code projects the states on free atoms' orbitals, made orthogonal by Löwdin's method, and our own script averages over energy, so counts and shares are approximate.", "A shell's centre is the mean energy of the middle 80% of its filled states, over all its element's atoms, and its marks are the means around their 10% and 90% points. Its count includes its share of the bonds, so a formally empty shell has one too.", "What a shell has below the lowest energy that is counted, as in the 2s bands of N, O and F, is left out, so its count can be short.", "Energies are from the valence-band top, and states are counted down to −12 eV. A shell may have gaps between its marks, so its centre is a mean and needn't be a level. Weight in a distant band can pull a mark far out, and the centre too.", "The shares of the highest filled and the lowest empty state are means over any states that are degenerate with them. Those within 0.3 eV can differ, since a flatter band nearby can outweigh that state.", "These states are calculated without spin–orbit coupling, which would split Br 4p.", "The remaining notes are on the crystal's structure and ground state.", "The gap in r²SCAN is typically 20 to 30% too narrow, by our tests."], "caution": "Some of these results are doubtful; see the notes after them.", "values": {"filled_shells": {"H 1s": {"electrons_per_atom": 0.3, "centre_eV": -5.8, "lower_mark_eV": -6.5, "upper_mark_eV": -2.8}, "Br 4p": {"electrons_per_atom": 1.6, "centre_eV": -5.96, "lower_mark_eV": -6.4, "upper_mark_eV": -4.7}, "O 2p": {"electrons_per_atom": 4.8, "centre_eV": -1.97, "lower_mark_eV": -6.1, "upper_mark_eV": -0.2}}, "shares_within_0.3_eV_of_the_valence_band_top_percent": {"O 2p": 99, "the rest": 1}, "shares_within_0.3_eV_of_the_conduction_band_bottom_percent": {"O 2p": 48, "H 1s": 2, "the rest": 50}, "shares_of_the_highest_filled_state_percent": {"O 2p": 99, "the rest": 1}, "shares_of_the_lowest_empty_state_percent": {"O 2p": 44, "H 1s": 3, "the rest": 54}}, "structure": {"cell": {"a": 15.772, "b": 5.717, "c": 11.109, "beta": 111.29}, "sites": [["Na", "4c", 0.25, 0.25, 0], ["Na", "4e", 0, 0.573, 0.25], ["H", "8f", 0.1033, 0.5069, 0.5227], ["H", "8f", 0.1379, 0.339, 0.4414], ["Br", "8f", 0.1299, 0.0597, 0.2063], ["O", "8f", 0.0646, 0.1613, 0.6438], ["O", "8f", 0.0742, 0.3015, 0.1564], ["O", "8f", 0.1226, 0.5012, 0.4493], ["O", "8f", 0.1613, 0.0491, 0.363], ["O", "8f", 0.2182, 0.0514, 0.1651]], "relaxed_in": "r²SCAN", "starting_structure": "a measured one from the Crystallography Open Database"}, "ground_state": {"method": "r²SCAN", "program": "our DFT code", "energy_above_hull_meV_per_atom": 186, "magnetic_order": "none"}, "notes_on_the_results": {"notes": ["The rest of the states lies in shells that aren't named, such as most elements' outer s, or in no orbital, as between the atoms. At the conduction-band bottom it is so large that the named shells are a poor description. Most metals' empty p shells aren't projected on, so their neighbours' counts and shares take in part of that weight."]}, "run_times": {"this_property": ["Our DFT code, r²SCAN single point with density of states (36 atoms, 75 k-points, 726-point k-mesh for the density of states): 79 s on 16 vCPUs (AMD EPYC)."]}}